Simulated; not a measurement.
{"formula": "Cr2GaC", "space_group": "P6_3/mmc", "property": "relaxed structure and ground state", "method": {"name": "vdW-DF-cx", "program": "VASP 6.6.1", "in_general": "The crystal is relaxed with density functional theory in VASP, a plane-wave PAW code, using vdW-DF-cx, a nonlocal van der Waals functional, with spin. DFT starts from a learned potential's guess (PET-MAD or PET-OMat) where that lies near the starting structure, and from the starting structure too where the guess goes far. A few collinear magnetic orders are tried wherever a moment survives, and the relaxation keeps the starting symmetry unless such an order lowers it. All this is at 0 K, for perfectly ordered crystals, without zero-point energy, spin–orbit coupling or a Hubbard U. VASP gives the energies, forces and stresses, and our own optimiser moves the atoms and the cell, with the stress corrected for the finite cutoff.", "caveats": ["This functional's exchange is a GGA's, which makes a magnetic insulator's gap far too narrow, or closes it. In our test rev-vdW-DF2 gave NiCl₂ 1.0 eV, where HSE06 gave 4.2."]}, "notes": ["This functional's exchange is a GGA's, which makes a magnetic insulator's gap far too narrow, or closes it. In our test rev-vdW-DF2 gave NiCl₂ 1.0 eV, where HSE06 gave 4.2."], "values": {"volume_Å3_per_atom": 10.87, "density_g_per_cm3": 7.09, "formation_energy_eV_per_atom": -0.198, "band_gap_eV": 0.0, "magnetic_order": "antiferromagnetic", "net_spin_moment_μB_per_formula_unit": 0.0, "largest_atomic_spin_moment_μB": 0.44}, "structure": {"cell": {"a": 2.847, "c": 12.389}, "sites": [["Cr", "4f", "1/3", "2/3", 0.5854], ["Ga", "2c", "1/3", "2/3", 0.25], ["C", "2a", 0, 0, 0]], "relaxed_in": "vdW-DF-cx", "starting_structure": "a calculated one from the Materials Project", "before_relaxation": {"space_group": "P6_3/mmc", "cell": {"a": 2.843, "c": 12.421}, "sites": [["Cr", "4f", "1/3", "2/3", 0.5855], ["Ga", "2c", "1/3", "2/3", 0.25], ["C", "2a", 0, 0, 0]]}}, "notes_on_the_results": {"notes": ["Relaxed Cr₂GaC: space group P6_3/mmc, 8 atoms in the primitive cell, 10.87 Å³ per atom, 7.09 g/cm³", "Neighbours: Cr has 3 C at 1.95 Å, 3 Ga at 2.62 Å and 9 Cr (3 at 2.68 and 6 at 2.85 Å). Ga has 6 Cr at 2.62 Å and 6 Ga at 2.85 Å [anticuboctahedron]. C has 6 Cr at 1.95 Å [CCr₆ octahedron, angles 87 to 93°].", "Formation energy: −0.198 eV per atom, from antiferromagnetic bcc Cr (space group Im-3m), α-Ga (space group Cmce) and graphite (space group P6_3/mmc).", "Magnetism: undecided, since the lowest states are too close to rank with confidence. The results here are for one of them, which is antiferromagnetic, with no net moment. Spins are opposed in 2/3 of the Cr–Cr pairs at 2.68 Å and in 2/3 at 2.85 Å. The spins form alternating (110) layers, 1.4 Å apart. The moments within atomic spheres, whose radii are about 0.4 of each atom's shortest bond and so grow with it, are Cr ±0.44 μB. DFT often gives a metal weak moments that the real one lacks, so these may not be real.", "This is the lowest state found from 16 collinear starts. On the structure relaxed from parallel spins, rougher runs with fewer k-points give the states these energies in meV per Cr, by the share of Cr–Cr pairs that are opposed: this order (2/3 at 2.68 Å), −2.1; no moments, 0. With each relaxed and with the full k-points, this state lies 2.4 meV per Cr below the state without moments.", "Band gap (vdW-DF-cx): none, so it is a metal. The density of states at the Fermi level, averaged over about 0.1 eV, is 0.71 per eV per atom."]}, "run_times": {"this_calculation": ["VASP, vdW-DF-cx single point, 15 runs (8 atoms): from 23 s (363 k-points, light settings) to 2.5 min (363 k-points, spin-polarised, light settings) on 16 vCPUs, summing to 19 min.", "VASP, vdW-DF-cx single point, 7 runs (16 atoms, spin-polarised): from 3.3 min (162 k-points, light settings) to 11 min (294 k-points) on 32 vCPUs, summing to 39 min.", "The learned potential PET-OMat, finite-difference Hessian to precondition DFT's relaxation, 8 runs: from 13 s (8 atoms) to 16 s (16 atoms) on 4 vCPUs, summing to 1.9 min.", "VASP, vdW-DF-cx relaxation, 4 runs (8 atoms): from 1.7 min (363 k-points, 3 steps) to 9.4 min (300 k-points, spin-polarised, 6 steps) on 16 vCPUs, summing to 19 min.", "VASP, vdW-DF-cx relaxation, 4 runs (16 atoms, spin-polarised): from 9.8 min (108 k-points, 3 steps) to 26 min (100 k-points, 6 steps) on 32 vCPUs, summing to 80 min.", "VASP, vdW-DF-cx single point with band energies (16 atoms, 294 k-points, bands at 149 k-points, spin-polarised): 15 min on 32 vCPUs (AMD EPYC).", "Together these used 82 vCPU-hours."]}}